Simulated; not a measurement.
{"formula": "NaAgZnCl4", "space_group": "Imma", "property": "relaxed structure and formation energy", "method": {"name": "r²SCAN", "program": "dft", "known_error": "On oxides and halides in our tests, it missed measured formation enthalpies by 0.07 eV per atom and volumes by 1% on average. Its competing phases and elements may have used any of our builds. Put on one zero, their energies agreed within 0.13 meV per atom in nine of ten, but about one magnetic run in fifty ended in another state."}, "notes": ["A learned potential took the relaxation's first steps, and DFT finished it. No distortion of lower symmetry was looked for, except any that an order of spins or orbitals brings, so the crystal may be unstable against one.", "The hull is built from a list of measured and predicted phases of these elements, in the same method. Most of those were relaxed by a learned potential and then loosely by DFT, which in a few left the potential's cell as it was.", "In our tests the cohesive energies of 22 transition metals missed by 0.4 eV per atom on average, and a compound carries its elements' errors in proportion.", "A label such as Cl1 counts that element's sites, in the structure's order.", "The formation energy is relative to bcc Na, fcc Ag, hcp Zn and Cl₂ molecules.", "Our list of phases has no other structure of this formula, so none was compared.", "r²SCAN puts Cu's and Ag's filled d levels too high, so such a compound's gap is typically 1 to 2 eV too narrow, and can close."], "structure": {"cell": {"a": 7.669, "b": 7.771, "c": 10.859}, "sites": [["Na", "4a", 0, 0, 0], ["Ag", "4c", 0.25, 0.25, 0.25], ["Zn", "4e", 0, 0.25, 0.6233], ["Cl", "8h", 0, 0.0085, 0.744], ["Cl", "8i", 0.2435, 0.25, 0.5017]], "relaxed_in": "r²SCAN", "before_relaxation": {"source": "a calculated one from the Alexandria database", "space_group": "Imma", "cell": {"a": 7.807, "b": 7.903, "c": 10.914}, "sites": [["Na", "4a", 0, 0, 0], ["Ag", "4c", 0.25, 0.25, 0.25], ["Zn", "4e", 0, 0.25, 0.6219], ["Cl", "8h", 0, 0.0095, 0.7426], ["Cl", "8i", 0.2435, 0.25, 0.5001]]}}, "values": {"formation_energy_eV_per_atom": -1.371, "energy_above_hull_meV_per_atom": 14, "cohesive_energy_eV_per_atom": 2.89, "band_gap_eV": 2.84, "gap_is_direct": true, "least_direct_gap_eV": 2.84, "density_g_per_cm3": 3.47, "volume_Å3_per_atom": 23.11, "magnetic_order": "none", "dimensions_of_bonding": 3, "is_polar": false, "nearest_neighbours_Å": {"Zn–Cl": 2.29, "Ag–Cl": 2.73, "Na–Cl": 2.76}, "neighbours": {"Na": "6 Cl (4 at 2.76 and 2 at 2.78 Å) [NaCl₆ octahedron]", "Ag": "6 Cl (2 at 2.73 and 4 at 2.78 Å) [AgCl₆ octahedron]", "Zn": "4 Cl at 2.29 Å [ZnCl₄ tetrahedron]", "Cl1": "1 Zn at 2.29 Å, 2 Ag at 2.78 Å and 1 Na at 2.78 Å", "Cl2": "1 Zn at 2.29 Å, 1 Ag at 2.73 Å and 2 Na at 2.76 Å"}, "shortest_distances_of_other_pairs_Å": {"Ag–Ag": 3.83, "Na–Ag": 3.85, "Na–Na": 3.89}, "lowest_mixture_of_other_formulas": [{"formula": "Na2ZnCl4", "space_group": "Pnma", "share_of_atoms": 0.5, "formation_energy_eV_per_atom": -1.811, "structure_is_from": "the Materials Project"}, {"formula": "AgCl", "space_group": "Fm-3m", "share_of_atoms": 0.286, "formation_energy_eV_per_atom": -0.642, "structure_is_from": "the Materials Project"}, {"formula": "ZnCl2", "space_group": "I-42d", "share_of_atoms": 0.214, "formation_energy_eV_per_atom": -1.381, "structure_is_from": "the Materials Project"}], "energy_above_that_mixture_meV_per_atom": 14}, "notes_on_the_results": {"notes": ["Through its 6 Cl, Na shares edges with 2 Na and 4 Ag, and corners with 6 Zn. Through its 6 Cl, Ag shares edges with 4 Na and 2 Ag, and corners with 6 Zn. Through its 4 Cl, Zn shares corners with 6 Na and 6 Ag.", "No moments survive from a start with parallel spins.", "The band gap is direct, at Γ."]}, "run_times": {"relaxation_and_ground_state": ["The learned potential PET-MAD, first guess at the structure, which DFT may not use (14 atoms): 10 s on 4 vCPUs (AMD EPYC).", "r²SCAN single point, 2 runs (14 atoms): 16 s (3×3×3 k-mesh, spin-polarised) and 20 s (5×5×5 k-mesh) on 4 vCPUs (Intel Xeon).", "r²SCAN relaxation (14 atoms, 3×3×3 k-mesh, 5 steps): 21 s on 4 vCPUs (Intel Xeon).", "r²SCAN single point with band energies (14 atoms, 3×3×3 k-mesh, bands at 54 k-points): 10 s on 16 vCPUs (Intel Xeon).", "r²SCAN single point with band energies (14 atoms, 3×3×3 k-mesh, bands at 14 k-points): 15 s on 4 vCPUs (Intel Xeon).", "Together these used 8.1 vCPU-minutes."]}}